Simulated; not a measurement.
{"formula": "Tl3Pu2SnTe6", "space_group": "C2/m", "property": "magnetic ground state among collinear orders", "method": {"name": "r²SCAN+rVV10", "program": "dft", "known_error": "On compounds of Ce, Yb and the actinides in our tests, it told rightly whether a magnet has a net moment or is an antiferromagnet in 29 of 41, and gave moments to 30 of 43 that have no magnetic order."}, "notes": ["The moments are spins alone, and a site's is that within a sphere whose radius is about 0.4 of its atom's shortest bond.", "A label such as Te1 counts that element's sites, in the structure's order.", "The values with spin–orbit coupling rest on a further run, with no atom moved and the spins started along c. All the others leave it out. A small change in an actinide's spin doesn't show that the coupling matters little.", "A partly filled 5f shell has several states in r²SCAN, and a calculation can end in one that is up to 0.1 eV per atom above the lowest, with another gap and another ranking of the magnetic orders. In our tests, r²SCAN's volumes for metals with moments on plutonium ran from 6% too small to 10% too large.", "The moments on plutonium are the spins alone, without the orbital moment, which opposes the spin and is usually as large or larger. The real moments on plutonium, and their order, may be quite different, and in many such metals they vanish. With five 5f electrons plutonium's real moment is about 1 μB at most, and with six it is zero, so a larger spin here doesn't mean a larger real moment.", "DFT can miss strong correlation in the 5f bands of plutonium, so the real states at the Fermi level may be quite different.", "r²SCAN+rVV10 can give a metal moments that are too large, or that the real one lacks, and can choose the wrong order."], "caution": "Some of these results are doubtful; see the notes after them.", "values": {"magnetic_order": "antiferromagnetic", "kind_of_order_is_decided_in_this_method": true, "net_moment_μB_per_formula_unit": 0.0, "site_moments_μB": {"Pu": [4.81, -4.81], "Te1": [0.11, -0.11], "Te2": [0.1, -0.1, 0.0]}, "with_spin_orbit": {"sizes_of_spin_moments_μB": {"Pu": 4.59}}, "without_it_on_the_same_k_points": {"sizes_of_spin_moments_μB": {"Pu": 4.81}}, "list_of_orders_from_another_structure_or_filling": [{"order": "the ground state's order (spins opposed in half of the Pu–Pu pairs at 4.49 Å, none at 4.57 Å and half at 8.30 Å)", "energy_meV_per_magnetic_atom": -23}, {"order": "spins opposed in none of the Pu–Pu pairs at 4.49 Å, none at 4.57 Å and all at 8.30 Å", "energy_meV_per_magnetic_atom": -7.9}, {"order": "spins opposed in none of the Pu–Pu pairs at 4.49 Å, all at 4.57 Å and none at 8.30 Å", "energy_meV_per_magnetic_atom": -5.5}, {"order": "spins opposed in half of the Pu–Pu pairs at 4.49 Å, all at 4.57 Å and half at 8.30 Å", "energy_meV_per_magnetic_atom": -4.4}, {"order": "spins opposed in all of the Pu–Pu pairs at 4.49 Å, none at 4.57 Å and none at 8.30 Å", "energy_meV_per_magnetic_atom": -3.3}, {"order": "parallel spins", "energy_meV_per_magnetic_atom": 0}]}, "structure": {"cell": {"a": 7.848, "b": 13.504, "c": 8.31, "beta": 108.2}, "sites": [["Tl", "2a", 0, 0, 0], ["Tl", "4g", 0, 0.3351, 0], ["Pu", "4h", 0, 0.1671, 0.5], ["Sn", "2d", 0, 0.5, 0.5], ["Te", "4i", 0.2313, 0, 0.7162], ["Te", "8j", 0.2438, 0.3298, 0.7197]], "relaxed_in": "r²SCAN+rVV10", "starting_structure": "a calculated one from the Alexandria database"}, "ground_state": {"method": "r²SCAN+rVV10", "program": "dft", "energy_above_hull_meV_per_atom": 18}, "notes_on_the_results": {"notes": ["By their coarse meshes of k-points, the list's energies can be several meV off.", "The runs in the list of orders had another structure, spin state or filling of the orbitals than the ground state, so their energies don't measure the coupling of its spins.", "Spins are opposed in 1/3 of the Pu–Pu pairs at 4.52 Å. The spins form (1 1 −1) layers 2.0 to 3.9 Å apart, two up and two down.", "This is the lowest state found from ten collinear starts. The list's distances and energies, per Pu, are from rougher runs with fewer k-points, on the structure to which parallel spins first relaxed. With the two compared states relaxed and with the full k-points, this state lies 6.1 meV per Pu below parallel spins. The list leaves out further states, from −2.7 up.", "Parallel spins gain 21 meV per Pu by a distortion that changes the crystal's symmetry, to which an opposed order led, and the comparison allows for that. Much of that gain may come from another filling of the f orbitals, and not from the atoms' moves.", "In its magnetic order, a distortion strains the crystal by up to 0.5%, which is averaged out in the structure that is given."]}}